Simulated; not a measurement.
{"formula": "MgZrN2", "space_group": "R-3m", "property": "point defect", "of": {"defect": "Li on Mg's site"}, "method": {"name": "DD-RSH-CAM supercell at one k-point, with the atoms held where r²SCAN left them after a search in PBEsol, and corrected for its size", "program": "VASP 6.6.1, with our DFT code for the band gap and the permittivities, and pydefect 0.10.1 for the correction", "known_error": "Four deep acceptors' levels were 0.4 to 1.2 eV deeper than measured."}, "notes": ["Charges from +1 to −1 were calculated, in a supercell of 60 atoms whose images lie 9.6 Å apart. There, at one mean-value k-point, away from Γ, VASP relaxed nine defect structures with PBEsol, and then, with r²SCAN, the best at each charge that the defect held. A relaxation stops, often at its first step in the second functional, once it is predicted to gain under 4 meV more in the first or 8 meV in the second, and that gain is counted. One that runs out of steps may have up to 50 meV left. The size correction (after Kumagai and Oba) uses a static permittivity of 24 to 62 by axis.", "Only the nearest neighbours are listed, so longer bonds may be left out.", "A shallow level's depth isn't the hybrid's own, since the model takes its mass and permittivity from the study in r²SCAN.", "The remaining notes are on the crystal's structure and ground state.", "The gap in r²SCAN is typically 20 to 30% too narrow, by our tests."], "caution": "Some of these results are doubtful; see the notes after them.", "values": {"host_band_gap_eV": 2.23, "stable_charges": [0, -1], "transition_levels": [{"charges": "0/-1", "above_valence_band_eV": 0.0, "below_conduction_band_eV": 2.23, "kind": "shallow acceptor"}]}, "structure": {"cell": {"a": 3.214, "c": 15.383}, "sites": [["Mg", "3a", 0, 0, 0], ["Zr", "3b", 0, 0, 0.5], ["N", "6c", 0, 0, 0.2461]], "relaxed_in": "r²SCAN", "starting_structure": "a calculated one from the Alexandria database"}, "ground_state": {"method": "r²SCAN", "program": "our DFT code", "energy_above_hull_meV_per_atom": 11, "magnetic_order": "none"}, "notes_on_the_results": {"notes": ["VASP then ran DD-RSH-CAM on two of the defect's structures and on the perfect cell, with the atoms held. Those are the states that were stable in r²SCAN or might become so, and the hybrid hasn't tested any other charge. The valence-band top is the perfect cell's highest level, moved by r²SCAN's step from its k-point to the true top, and the gap of 2.2 eV is DD-RSH-CAM's by our DFT code. DD-RSH-CAM's share of exact exchange falls from 100% at short range to 13% at long range, which is the inverse of the crystal's electronic permittivity, and is half way between at 0.3 Å. Where a band edge is made of d levels whose shell isn't full, DD-RSH-CAM's gap can be far too wide: by 1 to 3 eV in the monoxides from MnO to NiO (Liu et al., 2020, J. Phys.: Condens. Matter 32, 015502). In our tests it is 0.7 eV too wide in TiO₂, whose shell is empty, and in LiCoO₂, whose cobalt has no moment, it is 6.5 eV where HSE06 gives 4.2.", "As the Fermi level rises through the gap, the defect's charge goes from 0 to −1. (0/−1) is shallow: no deeper state of its hole was found, and a hydrogen-like model with a calculated band mass of 0.72 free-electron masses binds it by under 0.01 eV. No positive state was found to be stable in the gap.", "Counting from the valence-band top, the study from r²SCAN's energies, in HSE06's gap of 2.0 eV, has (0/−1) shallow, under 0.01 eV from the valence-band top by a hydrogen-like model.", "At a charge of −1, it has 6 N at 2.31 to 2.35 Å, where Mg had 6 N at 2.29 Å.", "In DD-RSH-CAM some of the charge is in a band at a charge of 0, so that state is left out.", "These further numbers aren't settled. A state at a charge of 0 isn't counted, since some of the charge is in a band. If it is counted, then by DD-RSH-CAM's own states, at 0 and −1, (0/−1) lies 0.19 eV above the valence-band top. The energy of so spread a hole depends on the cell. At its one k-point, the perfect crystal's highest filled level lies 0.17 eV below the valence-band top, and the hole gains up to 0.27 eV by exchange with itself.", "The remaining notes are on the crystal's structure and ground state.", "The crystal lies 11 meV per atom above another structure of this formula, one from the Materials Project in space group I4_1/amd."]}, "run_times": {"this_property": ["Our DFT code, r²SCAN DFPT permittivity and Born charges with their ground state (4 atoms, 338 k-points, further k-points of its own for the field's response): 17 s on 4 vCPUs (AMD EPYC).", "Our DFT code, RPA@r²SCAN dielectric matrix at one q-point with its ground state (4 atoms, 16 k-points, 412 empty bands, 150 eV screening cutoff): 3 s on 4 vCPUs (Intel Xeon).", "Our DFT code, DD-RSH-CAM single point (4 atoms, 432 k-points): 12 s on 16 vCPUs (AMD EPYC).", "Our DFT code, DD-RSH-CAM's screened stand-in single point with band energies (4 atoms, 432 k-points, bands at 2 k-points): 28 s on 16 vCPUs (AMD EPYC).", "Our DFT code, r²SCAN single point (4 atoms, 196 k-points): 5 s on 4 vCPUs (AMD EPYC).", "Our DFT code, HSE06 single point with band energies (4 atoms, 432 k-points, bands at 2 k-points): 21 s on 16 vCPUs (AMD EPYC).", "Our DFT code, r²SCAN single point with band energies (4 atoms, 500 k-points, bands at 4 k-points): 5 s on 4 vCPUs (AMD EPYC).", "Our DFT code, r²SCAN DFPT Γ-point phonons, permittivity and Born charges with their ground state (4 atoms, 338 k-points, further k-points of its own for the field's response): 26 s on 4 vCPUs (AMD EPYC).", "pydefect, finite-size charge corrections, 10 runs: 2 s each on 4 vCPUs, summing to 20 s.", "Its runs, timed or not, include those on the perfect crystal, and the semilocal search for the defect's structures."]}}